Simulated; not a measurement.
{"formula": "InI", "space_group": "Cmcm", "property": "relaxed structure and ground state", "method": {"name": "optB86b-vdW", "program": "VASP 6.6.1", "in_general": "The crystal is relaxed with density functional theory in VASP, a plane-wave PAW code, using optB86b-vdW, a nonlocal van der Waals functional, with spin. DFT starts from a learned potential's guess (PET-MAD or PET-OMat) where that lies near the starting structure, and from the starting structure too where the guess goes far. A few collinear magnetic orders are tried wherever a moment survives, and the relaxation keeps the starting symmetry unless such an order lowers it. All this is at 0 K, for perfectly ordered crystals, without zero-point energy, spin–orbit coupling or a Hubbard U. VASP gives the energies, forces and stresses, and our own optimiser moves the atoms and the cell, with the stress corrected for the finite cutoff.", "caveats": ["Spin–orbit coupling, which is left out, may narrow this gap. In our tests on 207 iodides, pooled over methods from PBE and r²SCAN to hybrids and G₀W₀, it took 0.2 eV off the gap in the median, and up to 0.5."]}, "values": {"volume_Å3_per_atom": 36.49, "density_g_per_cm3": 5.5, "formation_energy_eV_per_atom": -0.489, "band_gap_eV": 1.21, "least_direct_gap_eV": 1.21, "magnetic_order": "none"}, "structure": {"cell": {"a": 4.778, "b": 12.716, "c": 4.805}, "sites": [["In", "4c", 0, 0.1002, 0.25], ["I", "4c", 0, 0.3554, 0.25]], "relaxed_in": "optB86b-vdW", "starting_structure": "a measured one from the Crystallography Open Database", "before_relaxation": {"space_group": "Cmcm", "cell": {"a": 4.763, "b": 12.781, "c": 4.909}, "sites": [["In", "4c", 0, 0.1014, 0.25], ["I", "4c", 0, 0.3557, 0.25]]}}, "measured": ["Measured at an unlisted temperature: a = 4.763 Å, b = 12.781 Å and c = 4.909 Å (Meyer and Staffel, Zeitschrift für anorganische und allgemeine Chemie 574, 114, 1989; COD 1541230). The relaxed volume is 2.3% smaller. In the measured cell, the relaxed fractional coordinates put every atom within 0.02 Å of its measured place."], "notes_on_the_results": {"notes": ["Relaxed InI: space group Cmcm, 4 atoms in the primitive cell, 36.49 Å³ per atom, 5.50 g/cm³", "Neighbours: In has 5 I (1 at 3.25 and 4 at 3.43 Å) and 2 In at 3.50 Å [2 more I at 3.92 Å]. I has 5 In (1 at 3.25 and 4 at 3.43 Å).", "Formation energy: −0.489 eV per atom, from tetragonal In (space group I4/mmm) and solid I₂ (space group Cmce).", "Magnetism: no moments survive from a start with parallel spins.", "Band gap (optB86b-vdW): 1.21 eV, direct, at a point near k = (0, 1, 0.33). Spin–orbit coupling, which is left out, may narrow this gap. In our tests on 207 iodides, pooled over methods from PBE and r²SCAN to hybrids and G₀W₀, it took 0.2 eV off the gap in the median, and up to 0.5. Here k is in the reciprocal axes of the conventional cell."]}, "run_times": {"this_calculation": ["VASP, optB86b-vdW single point (4 atoms, 36 k-points, spin-polarised, light settings): 35 s on 16 vCPUs (AMD EPYC).", "The learned potential PET-OMat, finite-difference Hessian to precondition DFT's relaxation, 2 runs (4 atoms): 8 to 10 s each on 4 vCPUs.", "VASP, optB86b-vdW relaxation, 2 runs (4 atoms): 89 s (36 k-points, 5 steps) and 2.0 min (144 k-points, 4 steps) on 16 vCPUs.", "VASP, optB86b-vdW single point with band energies (4 atoms, 75 k-points, bands at 142 k-points): 65 s on 16 vCPUs (Intel Xeon).", "Together these used 84 vCPU-minutes."]}}